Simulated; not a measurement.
{"material": "amorphous Hf₀.₉Ba₀.₁O₁.₉ on Si", "family": "amorphous insulators on silicon, germanium and other cubic channels", "design": {"channel": "Si", "host": "Hf", "guest": "Ba", "share": 0.1, "nitrogen": 0}, "what": "one cell of amorphous Hf₀.₉Ba₀.₁O₁.₉", "formula": "Ba3Hf31O65", "method": "Quenched from the melt with the learned potential PET-MAD, which also gave the vibrations, and relaxed with its cell in r²SCAN (our DFT code). The gap with vibrations is from one snapshot, so its difference from the gap at rest is noisy. A gap is at Γ. It passes over one filled level for every 20 anions, and up to as many empty ones that are spread over fewer than ten atoms. The optical permittivity is from r²SCAN in VASP.", "check_against_measurements": {"summary": "This method failed its check, against internal photoemission from one group on 12 channels and photoemission from seven groups on silicon. Between channels, a change in the insulator's conduction edge over the channel's valence edge was 0.68 eV off (root mean square), where 0.5 was allowed and predicting no change gives 0.70. A change of insulator was 0.69 eV off for electrons, against 0.64, and 0.87 for holes, against 0.92. Without silica, both were about twice as far off as predicting no change. Against internal photoemission, the conduction edges of insulators other than silica lay 0.5 eV too low on silicon, on average, and 0.5 eV too high on germanium. Barriers for holes were 0.7 eV too high on average, and Al₂O₃'s and HfO₂'s on silicon 0.9 to 2.3 eV too high. Nine of the alloy channels weren't compared, SiGe among them. The channel's gap, which the barrier for electrons subtracts, is unchecked, as are the density, the permittivity and the bonds.", "properties": {}}, "caveats": ["By our own rule, a cell is partly crystallised if its cations' strongest Bragg peak is over half a perfect crystal's. Glassy ones have 0.15 to 0.4 of it, and some lie between.", "The hybrid's gaps of these glasses can miss those of real films by about 2 eV either way. Silica's is 9.9 eV against a measured 8.9 (Afanas'ev and Stesmans, 2000)."], "quench_ps": 14.7, "partly_crystallised": false, "density_g_cm3": 8.465, "optical_permittivity_zz": 3.921, "gap_ev": {"r2scan": 4.597, "hse06": 5.646, "dielectric_dependent_pbe0": 6.448, "dielectric_dependent_pbe0_with_vibrations": 6.125}, "cations": {"Ba": {"anions_around": 6.0, "median_bond_angstrom": 2.771}, "Hf": {"anions_around": 6.29, "median_bond_angstrom": 2.102}}, "largest_force_left_ev_angstrom": 0.049, "structure_from_learned_potential": {"lattice_angstrom": [[11.097, 0.0, 0.0], [0.0, 11.097, 0.0], [0.0, 0.0, 11.097]], "sites_fractional": [["Ba", 0.9116, 0.8037, 0.2576], ["Hf", 0.4736, 0.2411, 0.3988], ["Ba", 0.63, 0.7655, 0.0197], ["Hf", 0.1128, 0.162, 0.7392], ["Hf", 0.1305, 0.5809, 0.3429], ["O", 0.0046, 0.9011, 0.5025], ["O", 0.3428, 0.6066, 0.2692], ["Hf", 0.7731, 0.2205, 0.6261], ["O", 0.0792, 0.3354, 0.7884], ["O", 0.5895, 0.878, 0.5895], ["O", 0.0036, 0.556, 0.2033], ["O", 0.7572, 0.6574, 0.586], ["O", 0.8307, 0.2653, 0.8132], ["Hf", 0.6971, 0.3755, 0.2921], ["O", 0.1624, 0.7585, 0.2999], ["O", 0.5484, 0.9825, 0.9596], ["O", 0.669, 0.2485, 0.4483], ["O", 0.4133, 0.7065, 0.7429], ["Hf", 0.3186, 0.246, 0.9409], ["O", 0.4661, 0.2108, 0.5791], ["O", 0.1851, 0.4189, 0.2624], ["O", 0.8504, 0.3939, 0.622], ["Hf", 0.167, 0.5722, 0.6406], ["O", 0.2699, 0.4166, 0.9822], ["Hf", 0.4249, 0.5476, 0.4192], ["O", 0.5191, 0.7028, 0.4443], ["Hf", 0.5118, 0.8846, 0.4177], ["Hf", 0.7336, 0.0936, 0.3444], ["O", 0.9658, 0.1673, 0.6249], ["O", 0.4425, 0.0545, 0.4283], ["O", 0.4034, 0.8807, 0.2595], ["O", 0.3554, 0.3817, 0.4839], ["O", 0.039, 0.2271, 0.36], ["O", 0.3029, 0.4772, 0.713], ["O", 0.707, 0.1899, 0.9936], ["Hf", 0.6025, 0.9446, 0.7795], ["Hf", 0.5828, 0.6927, 0.6301], ["O", 0.18, 0.1342, 0.9167], ["O", 0.9947, 0.0395, 0.8275], ["O", 0.0027, 0.5397, 0.9523], ["Hf", 0.1272, 0.4546, 0.0945], ["O", 0.3664, 0.1291, 0.0883], ["O", 0.519, 0.5205, 0.5866], ["O", 0.1984, 0.6399, 0.8223], ["Hf", 0.0939, 0.9926, 0.002], ["Hf", 0.8556, 0.5129, 0.0804], ["Hf", 0.6589, 0.3439, 0.8921], ["O", 0.33, 0.2339, 0.7624], ["Hf", 0.3483, 0.0687, 0.5979], ["O", 0.4057, 0.6882, 0.0134], ["O", 0.5001, 0.2648, 0.961], ["Hf", 0.0877, 0.7068, 0.9534], ["O", 0.9855, 0.5735, 0.6904], ["O", 0.7849, 0.4784, 0.9047], ["O", 0.8049, 0.2364, 0.248], ["O", 0.1497, 0.7604, 0.6384], ["O", 0.1012, 0.4558, 0.4953], ["Hf", 0.8782, 0.5458, 0.5229], ["Hf", 0.0013, 0.0768, 0.4664], ["O", 0.5238, 0.4147, 0.3299], ["O", 0.7138, 0.0787, 0.7288], ["O", 0.2593, 0.6258, 0.486], ["O", 0.8109, 0.0793, 0.5043], ["O", 0.311, 0.2114, 0.3185], ["O", 0.7031, 0.424, 0.1203], ["Hf", 0.1892, 0.3081, 0.4216], ["Hf", 0.4487, 0.3699, 0.673], ["Hf", 0.2808, 0.8406, 0.7408], ["O", 0.1314, 0.1066, 0.1553], ["O", 0.9925, 0.8358, 0.0269], ["O", 0.6605, 0.929, 0.3244], ["O", 0.9999, 0.6596, 0.4446], ["O", 0.1755, 0.0014, 0.3848], ["O", 0.1836, 0.6377, 0.0806], ["O", 0.9083, 0.0388, 0.3013], ["O", 0.8003, 0.4913, 0.3705], ["O", 0.5066, 0.4644, 0.8427], ["O", 0.1764, 0.8609, 0.886], ["Hf", 0.9308, 0.4269, 0.7928], ["Hf", 0.1709, 0.8343, 0.4667], ["Ba", 0.8995, 0.833, 0.6963], ["Hf", 0.8311, 0.0882, 0.8949], ["O", 0.6248, 0.3108, 0.718], ["O", 0.5761, 0.1673, 0.2464], ["O", 0.8, 0.6693, 0.1137], ["O", 0.9861, 0.3421, 0.0903], ["O", 0.1964, 0.0006, 0.6827], ["O", 0.4206, 0.976, 0.7424], ["Hf", 0.5483, 0.1252, 0.0652], ["Hf", 0.9707, 0.1864, 0.189], ["O", 0.2253, 0.9067, 0.1122], ["Hf", 0.3676, 0.576, 0.8711], ["O", 0.6398, 0.766, 0.7862], ["Hf", 0.3133, 0.7496, 0.1625], ["Hf", 0.2819, 0.0397, 0.236], ["O", 0.928, 0.0759, 0.0507], ["O", 0.3368, 0.8811, 0.537], ["O", 0.7655, 0.9262, 0.888], ["O", 0.1947, 0.1855, 0.5581]]}, "structure_after_r2scan": {"lattice_angstrom": [[11.225, 0.057, -0.042], [0.057, 11.159, -0.165], [-0.042, -0.165, 10.941]], "sites_fractional": [["Ba", 0.913, 0.8051, 0.2597], ["Hf", 0.4739, 0.2406, 0.3994], ["Ba", 0.6225, 0.7688, 0.0291], ["Hf", 0.1123, 0.1645, 0.7386], ["Hf", 0.1146, 0.5782, 0.349], ["O", 0.0124, 0.9047, 0.5007], ["O", 0.377, 0.6125, 0.2583], ["Hf", 0.772, 0.2222, 0.6257], ["O", 0.0771, 0.336, 0.7951], ["O", 0.5937, 0.8774, 0.593], ["O", 0.0002, 0.5587, 0.203], ["O", 0.7534, 0.6558, 0.5918], ["O", 0.8321, 0.2682, 0.8162], ["Hf", 0.6948, 0.3697, 0.289], ["O", 0.1657, 0.7492, 0.3049], ["O", 0.5584, 0.9811, 0.9632], ["O", 0.6709, 0.2463, 0.4495], ["O", 0.4024, 0.7037, 0.7402], ["Hf", 0.3185, 0.2404, 0.9396], ["O", 0.4697, 0.2181, 0.5829], ["O", 0.1852, 0.4239, 0.2626], ["O", 0.8491, 0.3937, 0.6228], ["Hf", 0.1684, 0.5729, 0.6417], ["O", 0.2674, 0.4086, 0.9845], ["Hf", 0.4239, 0.5475, 0.4162], ["O", 0.5142, 0.7046, 0.4501], ["Hf", 0.5125, 0.8859, 0.4202], ["Hf", 0.7355, 0.0908, 0.344], ["O", 0.9666, 0.1721, 0.6228], ["O", 0.4498, 0.056, 0.438], ["O", 0.399, 0.8827, 0.2623], ["O", 0.3563, 0.3812, 0.4802], ["O", 0.0413, 0.2277, 0.3583], ["O", 0.3038, 0.4746, 0.7099], ["O", 0.7062, 0.1895, 0.9917], ["Hf", 0.6073, 0.9454, 0.7779], ["Hf", 0.5811, 0.6925, 0.6327], ["O", 0.1787, 0.1322, 0.9171], ["O", 0.9947, 0.0413, 0.8217], ["O", 0.9993, 0.5417, 0.9569], ["Hf", 0.1252, 0.4529, 0.0908], ["O", 0.3683, 0.1251, 0.0836], ["O", 0.522, 0.5203, 0.5867], ["O", 0.1909, 0.6275, 0.8264], ["Hf", 0.0903, 0.9915, 0.9966], ["Hf", 0.8522, 0.5142, 0.0845], ["Hf", 0.6607, 0.3467, 0.8992], ["O", 0.3244, 0.2238, 0.7585], ["Hf", 0.3524, 0.0793, 0.6071], ["O", 0.4006, 0.6967, 0.0092], ["O", 0.499, 0.2623, 0.9547], ["Hf", 0.0884, 0.7047, 0.9577], ["O", 0.9865, 0.5723, 0.6908], ["O", 0.7847, 0.4825, 0.9055], ["O", 0.8032, 0.2309, 0.2459], ["O", 0.1577, 0.7603, 0.6366], ["O", 0.0993, 0.4553, 0.4965], ["Hf", 0.8717, 0.543, 0.5264], ["Hf", 0.0036, 0.0787, 0.463], ["O", 0.5256, 0.4096, 0.3312], ["O", 0.7077, 0.0881, 0.7286], ["O", 0.259, 0.6168, 0.4796], ["O", 0.814, 0.0771, 0.5043], ["O", 0.3129, 0.207, 0.3178], ["O", 0.7025, 0.418, 0.1152], ["Hf", 0.192, 0.3083, 0.4204], ["Hf", 0.4556, 0.3782, 0.6742], ["Hf", 0.2861, 0.8496, 0.7403], ["O", 0.129, 0.1058, 0.1521], ["O", 0.9897, 0.8356, 0.0248], ["O", 0.6591, 0.9281, 0.3237], ["O", 0.9862, 0.6576, 0.4485], ["O", 0.1776, 0.0011, 0.3801], ["O", 0.1843, 0.6324, 0.085], ["O", 0.9097, 0.0386, 0.2985], ["O", 0.8007, 0.4838, 0.3674], ["O", 0.5038, 0.4675, 0.8494], ["O", 0.1705, 0.8561, 0.8793], ["Hf", 0.9303, 0.4282, 0.7944], ["Hf", 0.1795, 0.8407, 0.4668], ["Ba", 0.9152, 0.8307, 0.6938], ["Hf", 0.8312, 0.0912, 0.8887], ["O", 0.6294, 0.3198, 0.7202], ["O", 0.5777, 0.1677, 0.2457], ["O", 0.7916, 0.6678, 0.1228], ["O", 0.9845, 0.3421, 0.092], ["O", 0.1998, 0.0039, 0.6801], ["O", 0.4237, 0.98, 0.7477], ["Hf", 0.5492, 0.1287, 0.0621], ["Hf", 0.969, 0.1883, 0.1866], ["O", 0.2197, 0.902, 0.1095], ["Hf", 0.3632, 0.5782, 0.8704], ["O", 0.6229, 0.7659, 0.7957], ["Hf", 0.3125, 0.7465, 0.1655], ["Hf", 0.2791, 0.0381, 0.2293], ["O", 0.9265, 0.0756, 0.0464], ["O", 0.3417, 0.8851, 0.5389], ["O", 0.7729, 0.9267, 0.8698], ["O", 0.1942, 0.1878, 0.5559]]}, "run_times": ["r²SCAN and HSE06 on the channel's crystal in our DFT code (8 atoms): 26 s on 16 vCPUs (Intel Xeon).", "melt, quench and vibrations of the glass with PET-MAD, 6 runs (99 atoms): 970 to 2,578 s each on 4 vCPUs (AMD EPYC, Intel Xeon).", "r²SCAN relaxation of the glass in our DFT code, 6 runs (99 atoms): 268 to 733 s each on 16 vCPUs (Intel Xeon).", "levels of the glass in our DFT code, once with HSE06 and twice with dielectric-dependent PBE0, 6 runs (99 atoms): 452 to 945 s each on 16 vCPUs (AMD EPYC, Intel Xeon).", "melt and quench of the insulator on the channel with PET-MAD, 10 runs (214 atoms): 519 to 1,431 s each on 16 vCPUs (AMD EPYC, Intel Xeon).", "r²SCAN relaxation of the stack in our DFT code, 10 runs (214 atoms): 172 to 521 s each on 16 vCPUs (AMD EPYC, Intel Xeon)."]}